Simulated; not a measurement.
{"formula": "Fe6GeSi", "space_group": "P4/mmm", "property": "electric field gradients and quadrupole couplings", "method": {"name": "r²SCAN", "program": "dft", "known_error": "In our tests on 74 crystals, none a known magnet or with a U, 83 quadrupole couplings lay typically 10% from the measured ones, but small ones can be far off, and in four salts with nearly degenerate d orbitals Fe's Mössbauer splittings were mostly 1.6 to 3 times too large."}, "notes": ["The gradients are for atoms at rest. Vzz is the tensor's principal value of largest size. A coupling is the size of eQVzz/h, for the isotope's tabulated quadrupole moment Q (Stone, IAEA, INDC(NDS)-0833, 2021). A site's number counts its element's sites in the structure's order.", "The gradients are those of the magnetic state, whose order, uneven filling of the orbitals or slight distortion can give a site a gradient or an asymmetry that the structure's symmetry forbids. Where it makes a site's atoms differ, the largest is given. An NQR line leaves out the hyperfine field of that order, which would split it.", "The remaining notes are on the crystal's structure and ground state.", "r²SCAN puts the magnetic metals Cr, Fe and Co too low in energy beside many of their compounds, so one that has been made can seem unstable, most of all where that element is among its competing phases.", "r²SCAN can give a metal moments that are too large, or that the real one lacks, and can choose the wrong order."], "caution": "Some of these results are doubtful; see the notes after them.", "structure": {"cell": {"a": 3.635, "c": 7.249}, "sites": [["Fe", "1a", 0, 0, 0], ["Fe", "1b", 0, 0, 0.5], ["Fe", "4i", 0, 0.5, 0.255], ["Ge", "1c", 0.5, 0.5, 0], ["Si", "1d", 0.5, 0.5, 0.5]], "relaxed_in": "r²SCAN", "starting_structure": "a guess, made by putting other elements into another crystal's structure, and relaxing or resizing it with learned potentials"}, "values": {"sites": {"Fe1": {"Vzz_1e21_V_per_m2": -6.19, "asymmetry": 0.0}, "Fe2": {"Vzz_1e21_V_per_m2": -5.67, "asymmetry": 0.0}, "Fe3": {"Vzz_1e21_V_per_m2": -6.01, "asymmetry": 0.01}, "Ge": {"Vzz_1e21_V_per_m2": 0.44, "asymmetry": 0.0, "Vzz_axis": "along c", "isotope": "73Ge", "quadrupole_coupling_size_MHz": 2.11, "highest_NQR_line_MHz": 0.351}, "Si": {"Vzz_1e21_V_per_m2": -0.17, "asymmetry": 0.0}}}, "ground_state": {"method": "r²SCAN", "program": "dft", "energy_above_hull_meV_per_atom": 8, "magnetic_order": "ferromagnetic"}, "notes_on_the_results": {"notes": ["By Löwdin's projections, Ge's p orbital along the axis of Vzz holds 1.14 electrons, and the two across it 1.15 each on average. These counts move charge from anions to cations, so they compare only between sites with like neighbours, and to about 0.03 electron. In our tests an imbalance of under 0.2 electron followed the gradient poorly.", "At Fe1, Fe2, Fe3 and Si, a coarser mesh of k-points may change the gradient by up to a quarter, or by 0.04 × 10²¹ V/m² where it is small."]}, "run_times": {"this_property": ["r²SCAN single point with electric field gradients, 2 runs (8 atoms, spin-polarised): 30 s (1,960 k-points) and 55 s (4,096 k-points) on 16 vCPUs (AMD EPYC).", "r²SCAN single point (8 atoms, 968 k-points, spin-polarised): 68 s on 4 vCPUs (AMD EPYC).", "Together these used 27 vCPU-minutes."]}}